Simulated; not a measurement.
{"formula": "LaAl2", "space_group": "Fd-3m", "property": "the elastic constants, and the bulk, shear and Young's moduli", "method": {"name": "small strains, starting from the crystal as relaxed in RPBE", "program": "our DFT code", "run_in": "RPBE", "as_run": ["Our DFT code strained the relaxed crystal, in RPBE."], "in_general": "The cell is strained slightly along each independent direction, its atoms are relaxed, and the elastic constants are read from the stresses, in the ground state's own method and magnetic order. The moduli are Hill's means for a dense polycrystal at 0 K. They say how a perfect crystal gives at first, and nothing of when it yields or breaks. Our DFT code, VASP or ABINIT gives the forces and stresses, and our own scripts fit the constants to them. Outside our DFT code they also relax the atoms, and they correct VASP's stress for its cutoff."}, "notes": ["Our DFT code strained the relaxed crystal, in RPBE."], "structure": {"origin_choice": 2, "cell": {"a": 8.213}, "sites": [["La", "8a", 0.125, 0.125, 0.125], ["Al", "16d", 0.5, 0.5, 0.5]], "relaxed_in": "RPBE", "starting_structure": "a calculated one from the Materials Project"}, "values": {"bulk_modulus_in_GPa": 63, "shear_modulus_in_GPa": 45, "Young's_modulus_in_GPa": 109}, "notes_on_the_results": {"notes": ["Elastic constants in GPa (atoms relaxed under strains of about 2%): C₁₁ = 132, C₁₂ = 29.0, C₄₄ = 40.6.", "A polycrystal, by Hill's mean: bulk modulus 63.5 GPa, shear modulus 44.7 GPa, Young's modulus 109 GPa, Poisson's ratio 0.21."]}, "run_times": {"this_calculation": ["Our DFT code, RPBE relaxation in a fixed cell for the elastic constants, 2 runs (6 atoms, 12×12×12 k-mesh, 3 steps): 11 s each on 16 vCPUs (AMD EPYC)."]}}